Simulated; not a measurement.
{"material": "amorphous Ta₆₁Al₃₉ oxide", "family": "amorphous high-κ oxides", "design": {"base": "Ta", "second": "Al", "second_percent": 39, "third": null, "third_percent": 0, "fourth": null, "fourth_percent": 0, "nitrogen": 0}, "nominal_atomic_percent": {"Al": 12.54, "O": 67.85, "Ta": 19.61}, "method": "One cell of this glass, which learned potentials quenched from the melt and DFT then relaxed. One cell's values scatter about the glass's. Springs kept the hot anions from pairing. So fast a quench leaves more disorder than a real glass has, and the composition may really crystallise or unmix. VASP then calculated the cells in r²SCAN+rVV10 at one k-point, without spin. A cell counts as relaxed if no force is over 0.15 eV/Å. A learned potential proposes how the ions follow a strain or a field, and directions in which it slides are pinned. That can leave one cell's modulus a fifth too high. The moduli are Voigt's averages, an upper bound. Neighbours are counted within 1.32 times the cation's usual distance to its three nearest anions, and their means are over the cations. The mean bond length averages each kind of bond's median. The formation energy is from the elements' crystals and molecules, whose runs had their own cutoff and k-meshes, with no correction. The electrons' responses are plain r²SCAN's. The spectrum is of independent electrons on a finer mesh, with the empty bands raised by HSE06's shift. Tauc's line is fitted where α is 30,000 to 200,000 per cm, and no gap is given where it ends well below the cells' lowest transitions. The index is at 633 nm, from ε∞ in a finite field, with that spectrum's dispersion.", "check_against_measurements": {"summary": "Against measurements on dense films and bulk glasses of oxides and oxynitrides, this method's mean error, and its root-mean-square error in a change, were: density 1% low and 5% (45 cases); Young's modulus 18% low and 21% (29 cases); index 1% high and 3% (34 cases); dielectric constant κ 3% low and 37% (76 cases); Tauc gap 13% low and 23% (31 cases, and 1 with no value). Over amorphous materials of all sorts, they were 1% high and 2% for 50 bond lengths, and 1% high and 13% for 53 coordination numbers. No formation energy or thermal conductivity was compared.", "properties": {"density": {"bar": "met", "least_change_taken_as_resolved": "12%"}, "Young's modulus": {"bar": "missed, with an error in a change of 21% (23% among films), against a bar of 11% and 64% for predicting no change", "least_change_taken_as_resolved": "26%"}, "refractive index": {"bar": "missed, with an error in a change of 4.1% among films, against a bar of 3.5% and 19% for predicting no change", "least_change_taken_as_resolved": "7%"}, "dielectric constant κ": {"bar": "missed, with an error in a change of 37% (45% among films), against a bar of 15% and 90% for predicting no change", "least_change_taken_as_resolved": "57%"}, "Tauc gap": {"bar": "missed, with an error in a change of 23%, against a bar of 9% and 39% for predicting no change", "least_change_taken_as_resolved": "26%"}, "mean bond length": {"bar": "missed, with an error in a change of 2.7% among films, against a bar of 2% and 22% for predicting no change", "least_change_taken_as_resolved": "4%"}, "mean coordination number": {"bar": "missed, with an error in a change of 13% (15% among films), against a bar of 10% and 69% for predicting no change", "least_change_taken_as_resolved": "17%"}}}, "atoms_in_the_cell": {"Al": 12, "O": 68, "Ta": 20}, "density_g_per_cm3": 5.946, "youngs_modulus_gpa": 80.084, "mean_coordination": 4.969, "mean_bond_length_angstrom": 1.891, "formation_energy_ev_per_atom": -3.054, "bulk_modulus_gpa": 58.792, "shear_modulus_gpa": 31.456, "failures": [], "structure_from_the_learned_potential": {"cubic_cell_side_angstrom": 11.243, "positions_angstrom": {"Al": [[7.213, 2.401, 1.28], [6.432, 6.707, 9.19], [6.211, 3.883, 3.774], [0.258, 6.764, 11.208], [9.25, 0.847, 1.762], [1.042, 8.65, 4.204], [5.734, 9.738, 8.992], [2.299, 9.624, 7.056], [4.307, 4.899, 8.035], [9.854, 3.586, 6.911], [6.553, 9.247, 5.924], [10.754, 9.672, 1.802]], "O": [[8.306, 0.462, 3.215], [9.474, 6.283, 3.535], [1.869, 1.512, 2.366], [6.089, 10.274, 2.3], [10.504, 7.962, 0.836], [1.845, 0.593, 4.69], [3.813, 2.201, 6.303], [2.806, 8.48, 8.237], [7.951, 7.078, 8.433], [4.119, 8.578, 0.003], [6.465, 7.506, 5.973], [0.788, 6.915, 4.483], [3.742, 5.78, 9.483], [6.724, 9.695, 10.466], [10.572, 0.686, 9.009], [3.906, 11.145, 0.782], [9.77, 10.739, 0.676], [8.817, 4.907, 7.57], [3.361, 9.82, 3.08], [8.989, 2.633, 1.383], [9.027, 6.839, 5.981], [11.211, 3.132, 7.934], [7.405, 7.499, 1.297], [0.63, 5.345, 0.923], [1.254, 0.82, 10.91], [4.49, 11.003, 9.157], [7.61, 0.764, 0.711], [3.346, 4.982, 6.612], [6.548, 5.103, 2.545], [4.473, 3.95, 4.043], [2.331, 1.765, 8.737], [1.692, 7.483, 10.584], [6.161, 5.854, 10.707], [6.099, 3.201, 0.195], [10.711, 0.231, 2.802], [10.269, 4.136, 5.273], [9.157, 10.875, 6.664], [11.111, 3.167, 2.672], [7.947, 0.649, 9.189], [2.34, 9.196, 5.344], [8.647, 2.335, 7.092], [0.901, 10.435, 7.628], [6.863, 1.09, 5.485], [11.036, 3.111, 10.759], [1.528, 3.242, 4.725], [10.535, 6.293, 9.814], [3.483, 10.979, 6.778], [4.204, 5.351, 0.944], [11.207, 5.892, 6.999], [9.452, 9.643, 9.59], [4.934, 7.685, 2.329], [9.375, 9.044, 2.823], [4.413, 3.412, 8.975], [10.384, 1.206, 5.01], [5.308, 10.094, 4.986], [6.928, 4.633, 5.237], [6.61, 10.119, 7.479], [9.27, 5.463, 1.082], [5.294, 8.025, 8.98], [7.73, 9.95, 4.785], [4.562, 0.89, 3.795], [0.954, 9.127, 2.551], [5.859, 1.651, 7.858], [10.88, 9.525, 4.957], [5.952, 5.526, 7.879], [10.468, 8.347, 7.668], [3.31, 2.911, 0.165], [6.577, 2.339, 2.948]], "Ta": [[9.867, 6.609, 8.146], [0.495, 2.038, 9.337], [7.504, 0.95, 7.295], [3.333, 7.651, 9.794], [2.634, 1.251, 0.751], [4.64, 4.122, 10.803], [3.462, 10.867, 4.695], [7.344, 5.934, 6.483], [6.439, 0.253, 3.857], [8.229, 10.74, 10.589], [10.532, 4.052, 1.111], [10.558, 5.98, 5.143], [10.349, 10.2, 8.001], [9.115, 7.277, 2.009], [3.232, 3.626, 5.345], [4.008, 1.193, 8.047], [5.828, 6.331, 1.405], [4.527, 9.499, 1.685], [0.537, 1.773, 3.859], [9.543, 10.7, 4.54]]}}, "structure_relaxed_by_dft": {"cubic_cell_side_angstrom": 11.2, "positions_angstrom": {"Al": [[7.248, 2.407, 1.26], [6.387, 6.705, 9.175], [6.194, 3.917, 3.695], [0.303, 6.832, 11.199], [9.246, 0.833, 1.73], [1.074, 8.639, 4.206], [5.734, 9.758, 8.96], [2.296, 9.614, 7.12], [4.23, 4.932, 8.0], [9.821, 3.634, 6.85], [6.534, 9.243, 5.9], [10.715, 9.617, 1.785]], "O": [[8.276, 0.471, 3.174], [9.317, 6.329, 3.547], [1.869, 1.359, 2.317], [6.027, 10.194, 2.31], [10.418, 7.956, 0.843], [1.815, 0.607, 4.726], [3.817, 2.133, 6.209], [2.776, 8.498, 8.335], [7.915, 7.084, 8.449], [4.42, 8.034, 0.257], [6.419, 7.512, 5.968], [0.776, 6.902, 4.45], [3.571, 5.783, 9.413], [6.717, 9.655, 10.43], [10.43, 0.718, 8.986], [3.656, 10.626, 0.694], [9.779, 10.701, 0.636], [8.755, 4.924, 7.538], [3.33, 9.722, 3.207], [9.016, 2.627, 1.354], [8.974, 6.875, 5.987], [11.174, 3.12, 7.841], [7.271, 7.476, 1.254], [0.66, 5.377, 0.908], [1.229, 0.789, 10.799], [4.518, 11.048, 9.17], [7.605, 0.757, 0.71], [3.318, 4.95, 6.55], [6.498, 5.082, 2.414], [4.467, 3.944, 3.972], [2.318, 1.8, 8.66], [1.762, 7.65, 10.758], [6.029, 5.779, 10.625], [6.208, 3.162, 0.101], [10.677, 0.201, 2.776], [10.186, 4.148, 5.189], [9.106, 10.868, 6.608], [11.162, 3.174, 2.597], [7.863, 0.658, 9.145], [2.319, 9.176, 5.414], [8.632, 2.373, 7.034], [0.913, 10.482, 7.652], [6.821, 1.118, 5.442], [11.046, 3.155, 10.662], [1.526, 3.236, 4.668], [10.602, 6.374, 9.757], [3.498, 10.931, 6.82], [4.125, 5.172, 0.955], [11.121, 5.844, 6.958], [9.413, 9.579, 9.514], [4.894, 7.533, 2.652], [9.307, 9.048, 2.799], [4.357, 3.427, 8.916], [10.323, 1.224, 4.94], [5.293, 10.112, 4.997], [6.898, 4.653, 5.17], [6.588, 10.126, 7.441], [9.247, 5.48, 1.077], [5.252, 8.048, 8.976], [7.687, 9.918, 4.739], [4.513, 0.891, 3.721], [0.963, 9.086, 2.54], [5.865, 1.752, 7.808], [10.851, 9.494, 4.943], [5.879, 5.554, 7.846], [10.478, 8.349, 7.572], [3.533, 2.574, 0.164], [6.565, 2.347, 2.909]], "Ta": [[9.829, 6.646, 8.117], [0.482, 2.032, 9.255], [7.491, 0.992, 7.251], [3.361, 7.609, 9.851], [2.636, 1.001, 0.712], [4.674, 3.997, 10.775], [3.458, 10.86, 4.756], [7.295, 5.928, 6.457], [6.404, 0.295, 3.816], [8.222, 10.701, 10.534], [10.535, 4.066, 1.071], [10.481, 5.995, 5.096], [10.31, 10.198, 7.946], [8.987, 7.262, 1.974], [3.236, 3.602, 5.278], [4.027, 1.261, 8.023], [5.642, 6.352, 1.379], [4.5, 9.279, 1.844], [0.555, 1.75, 3.813], [9.5, 10.647, 4.484]]}}, "run_times": ["melt and quench on the learned potential PET-MAD-S 1.6, 2 runs (100 atoms): 3,016 to 3,262 s each on 4 vCPUs (Intel Xeon).", "r²SCAN+rVV10 relaxation in VASP, 6 runs (99 to 100 atoms): 452 to 1,329 s each on 16 vCPUs (AMD EPYC, Intel Xeon).", "r²SCAN response to a field in VASP, 4 runs (99 to 100 atoms): 1,564 to 2,520 s each on 16 vCPUs (AMD EPYC).", "r²SCAN+rVV10 force constants in VASP, 4 runs (99 to 100 atoms): 683 to 881 s each on 16 vCPUs (AMD EPYC).", "r²SCAN+rVV10 elastic constants in VASP, 6 runs (99 to 100 atoms): 867 to 1,832 s each on 16 vCPUs (AMD EPYC, Intel Xeon).", "HSE06 levels in VASP, 4 runs (99 to 100 atoms): 171 to 241 s each on 16 vCPUs (AMD EPYC).", "r²SCAN optical spectrum in VASP, 4 runs (99 to 100 atoms): 556 to 1,063 s each on 16 vCPUs (AMD EPYC, Intel Xeon).", "melt and quench on the learned potential PET-MAD-S 1.6 (with VASP's single points, to correct its pressure), 4 runs (99 to 100 atoms): 3,087 to 6,760 s each on 4 vCPUs (AMD EPYC, Intel Xeon).", "r²SCAN response to a field in VASP (again, by damped steps, as the Born charges had missed their sum rule), 2 runs (99 to 100 atoms): 4,012 to 4,530 s each on 16 vCPUs (AMD EPYC)."]}